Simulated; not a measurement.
{"formula": "Li2Rh2GeO6", "space_group": "C2/m", "property": "relaxed structure and formation energy", "method": {"name": "r²SCAN", "program": "dft", "known_error": "On oxides and halides in our tests, it missed measured formation enthalpies by 0.07 eV per atom and volumes by 1% on average. Its competing phases and elements may have used any of our builds. Put on one zero, their energies agreed within 0.13 meV per atom in nine of ten, but about one magnetic run in fifty ended in another state."}, "notes": ["A learned potential took the relaxation's first steps, and DFT finished it. No distortion of lower symmetry was looked for, except any that an order of spins or orbitals brings, so the crystal may be unstable against one.", "The hull is built from a list of measured and predicted phases of these elements, in the same method. Most of those were relaxed by a learned potential and then loosely by DFT, which in a few left the potential's cell as it was.", "In our tests the cohesive energies of 22 transition metals missed by 0.4 eV per atom on average, and a compound carries its elements' errors in proportion.", "A label such as O1 counts that element's sites, in the structure's order.", "The formation energy is relative to bcc Li, fcc Rh, diamond Ge and O₂ molecules.", "Our list of phases has no other structure of this formula, so none was compared.", "In our tests on compounds of Rh, Ir, Pd, Pt or Au with oxygen or a halogen, the gap in r²SCAN was typically 30 to 50% narrower than HSE06's, which may itself be too wide."], "structure": {"cell": {"a": 5.178, "b": 8.931, "c": 5.096, "beta": 110.12}, "sites": [["Li", "4g", 0, 0.1715, 0], ["Rh", "4h", 0, 0.3348, 0.5], ["Ge", "2c", 0, 0, 0.5], ["O", "4i", 0.2305, 0, 0.2834], ["O", "8j", 0.2301, 0.163, 0.7151]], "relaxed_in": "r²SCAN", "before_relaxation": {"source": "a calculated one from the Alexandria database", "space_group": "C2/m", "cell": {"a": 5.263, "b": 9.069, "c": 5.187, "beta": 110.33}, "sites": [["Li", "4g", 0, 0.1739, 0], ["Rh", "4h", 0, 0.335, 0.5], ["Ge", "2c", 0, 0, 0.5], ["O", "4i", 0.2308, 0, 0.284], ["O", "8j", 0.2318, 0.1644, 0.714]]}}, "values": {"formation_energy_eV_per_atom": -1.54, "energy_above_hull_meV_per_atom": 48, "cohesive_energy_eV_per_atom": 4.72, "band_gap_eV": 2.11, "gap_is_direct": false, "least_direct_gap_eV": 2.23, "density_g_per_cm3": 5.83, "volume_Å3_per_atom": 10.06, "magnetic_order": "none", "dimensions_of_bonding": 3, "is_polar": false, "nearest_neighbours_Å": {"Ge–O": 1.88, "Rh–O": 2.02, "Li–O": 2.16}, "neighbours": {"Li": "6 O (2 at 2.16, 2 at 2.17 and 2 at 2.20 Å) [LiO₆ octahedron, angles 80 to 97°]", "Rh": "6 O (2 at 2.02, 2 at 2.05 and 2 at 2.07 Å) [RhO₆ octahedron, angles 80 to 100°]", "Ge": "6 O (2 at 1.88 and 4 at 1.96 Å) [GeO₆ octahedron, angles 84 to 96°]", "O1": "1 Ge at 1.88 Å, 2 Rh at 2.07 Å and 2 Li at 2.16 Å", "O2": "1 Ge at 1.96 Å, 2 Rh at 2.02 and 2.05 Å and 2 Li at 2.17 and 2.20 Å"}, "shortest_distances_of_other_pairs_Å": {"Li–Rh": 2.94, "Li–Li": 2.94, "Rh–Rh": 2.95, "Li–Ge": 2.97, "Rh–Ge": 2.98}, "lowest_mixture_of_other_formulas": [{"formula": "LiRhGeO4", "space_group": "Imma", "share_of_atoms": 0.636, "formation_energy_eV_per_atom": -1.681, "structure_is_from": "the Materials Project"}, {"formula": "LiRhO2", "space_group": "R-3m", "share_of_atoms": 0.364, "formation_energy_eV_per_atom": -1.425, "structure_is_from": "the Materials Project"}], "energy_above_that_mixture_meV_per_atom": 48}, "notes_on_the_results": {"notes": ["Through its 6 O, Li shares edges with 3 Li, 4 Rh and 2 Ge, and corners with 4 Rh and 2 Ge. Through its 6 O, Rh shares edges with 4 Li, 3 Rh and 3 Ge, and corners with 4 Li. Through its 6 O, Ge shares edges with 4 Li and 6 Rh, and corners with 4 Li.", "No moments survive from a start with parallel spins.", "The band gap is indirect, from the zone-boundary point k = (0, 1, 0.5) to a point near k = (0.47, 0, −0.39). The least direct gap lies at the zone-boundary point k = (0, 1, 0.5). Here k is in the reciprocal axes of the conventional cell."]}, "run_times": {"relaxation_and_ground_state": ["The learned potential PET-MAD, first guess at the structure, which DFT may not use (11 atoms): 10 s on 4 vCPUs (AMD EPYC).", "r²SCAN single point, 2 runs (11 atoms): 15 s (392 k-points) and 20 s (100 k-points, spin-polarised) on 4 vCPUs (Intel Xeon).", "r²SCAN relaxation (11 atoms, 100 k-points, 7 steps): 24 s on 4 vCPUs (Intel Xeon).", "r²SCAN single point with band energies, 2 runs (11 atoms, 100 k-points): 9 s (bands at 16 k-points) and 17 s (bands at 152 k-points) on 4 vCPUs (Intel Xeon).", "Together these used 6.3 vCPU-minutes."]}}